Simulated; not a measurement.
{"step": "SiH2Cl* → SiHCl* + H*", "face": "Mo(110)", "about": "Part of a network of reactions for the thermal atomic layer deposition of Mo on itself. The slab was cut from the crystal at rev-vdW-DF2's lattice (a = 3.149 Å), and is 6.7 Å thick, with its lowest 50% of atoms held. In rev-vdW-DF2's tests of this slab with Cl, CO and an adatom, a finer k-mesh than the energies' moved an energy of adsorption by up to 0.03 eV (1.5%), a wider cell (where the site was the same) by 0.02 eV (0.8%), and more held layers by 0.02 eV (0.9%), where the percentages are of those energies' mean size. ", "method": "Plane-wave PAW DFT in our DFT code. rev-vdW-DF2 made the structures and vibrations, from starts that learned potentials proposed, and r²SCAN+rVV10, optB88-vdW and RPBE are single points on those structures. optB88-vdW is close kin to rev-vdW-DF2, so their agreement shows little, and RPBE has no dispersion, so it binds large fragments too weakly. A star marks what is adsorbed. Each fragment is alone in its cell on a clean face, where a film that grows is crowded and rough. Energies are electronic, with no zero-point energy unless they say so. The slab is Mo64, with its lowest 32 atoms held, in a cell of 1.12 nm² by 25 Å, with a dipole correction. Its k-mesh is 2×2 shifted for structures and 3×3 for energies, which are extrapolated from a Gaussian smearing of 0.2 eV. Each energy had a search for lower electronic states. rev-vdW-DF2's also tested for a magnet, and the other methods have spin only where it found one. Wavenumbers are with the slab held still, so by the reduced mass the stretch of a bond to one of its atoms is too low, by up to about half where that atom is much the lighter. Reactants and products are each at their lowest found, and apart, from runs that aren't among those timed here. Atoms count as bonded within 1.22 times the sum of their covalent radii plus 0.1 Å, and hollows of different stacking aren't told apart.", "search": "The learned potential PET-MAD began 18 scans and 40 guesses with the bonds half made, and refined the lowest, which it also tried at 24 other places. Another learned potential climbed from 32 copies of the lowest tops. DFT tried 1 of the lowest paths, and a lower one may exist. Moves between sites and conformers are taken to be faster than the step. One calculator jumped between all these structures, which is the likely cause of any warning on its trajectory's energy.", "known_errors": ["Against 15 barriers of small molecules on Ru, Rh, Ir and NiAl, derived from measurements (three are those of functionals that match molecular beams, one of them RPBE), the mean absolute error was 0.41 eV (46% of the mean size) in rev-vdW-DF2, 0.50 (55%) in r²SCAN+rVV10, 0.35 (39%) in optB88-vdW and 0.16 (18%) in RPBE. On average rev-vdW-DF2 put the 7 from the gas 0.56 eV (77%) too low, the 5 splittings on the surface 0.29 eV (31%) too low and the 3 recombinations 0.28 eV (22%) too high. In rev-vdW-DF2, 29 differences between them of over 0.2 eV (0.87 on average) were 58% off, and 86% had the right sign. So rev-vdW-DF2 missed our pass mark (0.2 eV and 25%, with differences under 50% off and 85% right in sign). RPBE met it. Trends between faces are barely tested. No measured case had a halogen, a precursor or a large ligand, or was on Mo or a silicide.", "A random 162 steps were searched again on PET-MAD alone, about three times as hard and from another seed. In rev-vdW-DF2 its top was over 0.1 eV lower (about 14% of a typical barrier) in 24, and that much higher in 11. Only 10 of the lower ones were converged saddles that lead to the products, and those were at most 0.5 eV lower.", "As a test of the program alone, VASP made r²SCAN+rVV10 single points on the same structures for 1099 steps of smaller fragments without spin. Its barriers differed from our DFT code's by a mean 0.004 eV (0.6% of their mean size), and by at most 0.03."], "outcome": "The top is a saddle that was converged on DFT's forces, with a negative curvature along its mode. DFT relaxations from its two sides gave the structures before and after it. Those could stop at 0.05 eV/Å, so either may be a shelf and no true minimum.", "top_above_the_reactants_eV": {"rev-vdW-DF2": 0.12, "r²SCAN+rVV10": 0.12, "optB88-vdW": 0.13, "RPBE": 0.13, "range": "0.01 eV, 8% of their mean size (0.01 eV without RPBE)"}, "reaction_energy_eV": {"rev-vdW-DF2": -0.42, "r²SCAN+rVV10": -0.46, "optB88-vdW": -0.42, "RPBE": -0.41, "range": "0.05 eV, 12% of their mean size (0.04 eV without RPBE)", "signs": "agree"}, "rates": {"about": "By transition-state theory, at kT/h over the highest in free energy of the top and the two sides, with no tunnelling, diffusion or count of equivalent paths. Where two fragments meet, a constant is per site, and is to be multiplied by both coverages. The adsorbate's atoms vibrate harmonically on a rigid slab, with imaginary modes and those under 50 cm⁻¹ raised to that, which understates the entropy of what is loosely bound.", "°C": [200, 300, 400], "forward": {"rev-vdW-DF2_zero_point_change_to_the_top_eV": -0.04, "rev-vdW-DF2_prefactor_over_the_top_at_300_°C_per_s": "4.1e+12", "log10_rate_constant_per_s": {"rev-vdW-DF2": [11.6, 11.8, 12.0], "r²SCAN+rVV10": [11.6, 11.8, 12.0], "optB88-vdW": [11.6, 11.8, 11.9], "RPBE": [11.6, 11.8, 12.0], "range": [0.0, 0.0, 0.1], "range_without_RPBE": [0.0, 0.0, 0.1]}}, "backward": {"rev-vdW-DF2_zero_point_change_to_the_top_eV": -0.05, "rev-vdW-DF2_prefactor_over_the_top_at_300_°C_per_s": "4.5e+12", "log10_rate_constant_per_s": {"rev-vdW-DF2": [7.3, 8.3, 9.0], "r²SCAN+rVV10": [6.9, 7.9, 8.7], "optB88-vdW": [7.3, 8.3, 9.0], "RPBE": [7.4, 8.4, 9.1], "range": [0.5, 0.5, 0.4], "range_without_RPBE": [0.4, 0.4, 0.3]}}}, "in_rev-vdW-DF2": {"apart": {"SiH2Cl*": "Si to 3 Mo; H to 1 Mo (×2)", "H*": "H to 3 Mo", "SiHCl*": "Si to 4 Mo; H to 1 Mo"}, "along_the_path": {"before": {"eV_against_the_top_on_the_structures_mesh": -0.11, "parting_Si1–H3_Å": 1.69, "bonded": "Si to 3 Mo; H to 1 Mo (×2)"}, "top": {"eV_against_the_top_on_the_structures_mesh": 0.0, "parting_Si1–H3_Å": 1.85, "bonded": "Si to 3 Mo; H to 1 Mo (×2)"}, "after": {"eV_against_the_top_on_the_structures_mesh": -0.36, "parting_Si1–H3_Å": 2.83, "bonded": "Si to 3 Mo; H to 1 Mo; H to 3 Mo"}}, "at_the_top": {"bonds_to_the_slab_Å": {"Si1–Mo(s)": [2.5, 2.52, 2.53], "H2–Mo(s)": [1.82], "H3–Mo(s)": [1.83]}, "own_bonds_Å": {"Si1–H2": 1.82, "Si1–H3": 1.85, "Si1–Cl4": 2.07}, "bader_charge_e": -0.63, "bader_charges_e": {"Si1": 0.95, "H2": -0.42, "H3": -0.43, "Cl4": -0.73}, "work_function_eV": {"clean": 4.84, "with_it": 5.05}, "d_band_centre_of_the_bonded_atoms_when_clean_eV": -0.21, "largest_move_of_a_slab_atom_Å": 0.14, "wavenumbers_cm-1": "381i 63 75 188 207 231 432 532 568 617 1536 1540", "structure_Å": "Si1 0.00 0.00 1.85; H2 -1.52 1.00 1.93; H3 0.15 -1.83 1.67; Cl4 0.20 -0.11 3.90; Mo(s) 1.32 1.03 -0.01; Mo(s) -0.57 -1.61 0.00; Mo(s) -1.52 1.03 0.12"}}, "run_times": ["a search for a fragment's poses with the learned potential PET-MAD (68 atoms): 88 s on 16 vCPUs (AMD EPYC).", "a search for a step's saddles with the learned potential PET-MAD (68 atoms): 391 s on 16 vCPUs (AMD EPYC).", "rev-vdW-DF2 search for a saddle and its ends in our DFT code, with the learned potential PET-MAD choosing the steps (68 atoms): 308 s on 16 vCPUs (AMD EPYC).", "rev-vdW-DF2 relaxation of a slab in our DFT code (64 atoms): 29 s on 16 vCPUs (AMD EPYC).", "rev-vdW-DF2 single point on a slab in our DFT code, with a search for lower electronic states, 3 runs (64 to 68 atoms): 20 to 281 s each on 16 vCPUs (AMD EPYC).", "r²SCAN+rVV10 single point on a slab in our DFT code, with a search for lower electronic states, 2 runs (64 to 68 atoms): 117 to 166 s each on 16 vCPUs (AMD EPYC).", "optB88-vdW single point on a slab in our DFT code, with a search for lower electronic states, 2 runs (64 to 68 atoms): 41 to 50 s each on 16 vCPUs (AMD EPYC).", "RPBE single point on a slab in our DFT code, with a search for lower electronic states, 2 runs (64 to 68 atoms): 35 to 45 s each on 16 vCPUs (AMD EPYC).", "searches for saddles and their ends with a learned potential, and not DFT (68 atoms): 14 s on one shared H100.", "rev-vdW-DF2 force constants of an adsorbate by finite differences in our DFT code (68 atoms): 265 s on 16 vCPUs (AMD EPYC)."]}